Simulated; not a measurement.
{"guest": "Pt", "face": "Cu(111)", "about": "Pt in place of Cu, from the face inwards. That bears on whether it gathers at the face of a growing film of Cu, or is buried in it.", "method": "Plane-wave PAW DFT in VASP 6.6.1, with its usual datasets at 450 eV. rev-vdW-DF2 made the structures, from the proposals of the learned potential PET-MAD. RPBE, BEEF-vdW and r²SCAN+rVV10 are single points on those, with all lengths scaled to each one's own lattice. The face is an ideal one, in a small cell with no other defect, and energies are electronic unless they say otherwise. The slab is Cu54, 10.4 Å thick with its lowest 18 atoms held, in a cell of 0.51 nm² by 23.9 Å. Its k-mesh is 3×3 for structures and 7×7 for energies, which are extrapolated from a Gaussian smearing of 0.2 eV, and have a dipole correction. The slab's runs have no spin, and each state was tested for a magnet from one start in rev-vdW-DF2. Against rev-vdW-DF2's, lengths are +2.0% in RPBE, +1.6% in BEEF-vdW, -1.0% in r²SCAN+rVV10. The guest is counted from solid Pt, and the atom that it replaces from solid Cu.", "search": "One Cu atom was replaced in each of 3 of its planes. At each site, PET-MAD relaxed 32 starts up to 1.5 Å off the site, and DFT the lowest one or two that stayed within 2.4 Å of it and left the other atoms on theirs. Any structure in which whole planes of the film had slid was set aside, even if lower, since these values are for the unfaulted film. The guest may be lower between the atoms, on top of the face, or where a neighbour has filled the site, none of which is sought here, and nor is any barrier.", "known_errors": ["Our check against measurements, mostly quoted ones, had only lone atoms in pure metals, with no halogen and only two on a lattice site. It added the interstitials' zero-point energies. For the deepest H's energy against the enthalpy of solution in the bulk, in 14 cases (H), rev-vdW-DF2 was off by a mean 0.11 eV (24% of their mean size), and by 21% in the changes between them, which met our mark. The first figure is 42% in RPBE, 52% in BEEF-vdW and 23% in r²SCAN+rVV10. For the face's state against the deepest, beside the enthalpy of segregation, in 15 cases (C, S, Si and H), rev-vdW-DF2 was off by a mean 0.29 eV (23% of their mean size), and by 56% in the changes between them, which missed our mark. The first figure is 25% in RPBE, 25% in BEEF-vdW and 30% in r²SCAN+rVV10. Those on a lattice site were off by 0.70 eV (50%) and 0.75 eV (79%), against measurements that we had marked beforehand as weak.", "In random samples, the differences between a case's states and tops moved by a mean 0.01 eV (1% of their mean size) and at most 0.10 eV, in 174 cases, with two more k-points each way in rev-vdW-DF2. Lone atoms' formation energies then moved by a mean 0.01 eV (1% of their mean size) and at most 0.14 eV, in 171 cases. The Bader charges' grid wasn't tested.", "Our DFT code, a second code with its own datasets, differed on the energies between states and tops by a mean 0.02 eV (1% of their mean size) and at most 0.14 eV, in 122 cases, and in r²SCAN+rVV10 by a mean 0.02 eV (1% of their mean size) and at most 0.15 eV, in 122 cases. It didn't repeat the formation energies.", "On lattice sites, a larger slab moved those differences in rev-vdW-DF2 by a mean 0.11 eV (13% of their mean size) and at most 0.53 eV, in 18 cases, and the formation energies by a mean 0.09 eV (5% of their mean size) and at most 0.59 eV, in 20 cases.", "Between the atoms, a larger slab moved those differences in rev-vdW-DF2 by a mean 0.08 eV (4% of their mean size) and at most 0.37 eV, in 9 cases, and the formation energies by a mean 0.05 eV (4% of their mean size) and at most 0.20 eV, in 9 cases.", "With three times the starts, on the same potential, 1 of 119 states and 1 of 15 tops were new or over 0.05 eV lower."], "sites": [{"site_under_the_outermost_atoms_Å": 0.0, "the_guest_lies": "in the site", "formation_energy_eV": {"rev-vdW-DF2": -0.59, "RPBE": -0.7, "BEEF-vdW": -0.63, "r²SCAN+rVV10": -0.77, "range": "0.18 eV, 27% of their mean size", "signs": "agree"}, "energy_over_that_at_4.1_Å_eV": {"rev-vdW-DF2": -0.01, "RPBE": -0.06, "BEEF-vdW": -0.02, "r²SCAN+rVV10": -0.11, "range": "0.10 eV, of values near zero", "signs": "too near zero to tell"}, "in_rev-vdW-DF2": {"move_off_the_site_Å": 0.04, "height_over_the_clean_face's_outermost_atoms_Å": 0.04, "nearest_neighbours_Å": {"Cu": [2.57, 2.57, 2.57, 2.57, 2.57, 2.57, 2.59, 2.59, 2.59]}, "bader_charge_e": -0.61, "largest_move_of_a_film_atom_Å": 0.04, "it_and_its_neighbours_Å": "Pt 0.00 0.00 0.04; Cu 2.57 0.00 0.03; Cu 1.29 2.23 0.03; Cu 1.29 -2.23 0.03; Cu -1.29 2.23 0.03; Cu -1.29 -2.23 0.03; Cu -2.57 0.00 0.03; Cu 0.00 -1.49 -2.08; Cu -1.29 0.74 -2.08; Cu 1.29 0.74 -2.08"}}, {"site_under_the_outermost_atoms_Å": 2.1, "the_guest_lies": "in the site", "formation_energy_eV": {"rev-vdW-DF2": -0.45, "RPBE": -0.52, "BEEF-vdW": -0.49, "r²SCAN+rVV10": -0.51, "range": "0.07 eV, 14% of their mean size", "signs": "agree"}, "energy_over_that_at_4.1_Å_eV": {"rev-vdW-DF2": 0.13, "RPBE": 0.11, "BEEF-vdW": 0.11, "r²SCAN+rVV10": 0.15, "range": "0.04 eV, 32% of their mean size", "signs": "agree"}, "in_rev-vdW-DF2": {"move_off_the_site_Å": 0.02, "height_over_the_clean_face's_outermost_atoms_Å": -2.04, "nearest_neighbours_Å": {"Cu": [2.58, 2.58, 2.58, 2.59, 2.59, 2.59, 2.59, 2.59, 2.59, 2.6, 2.6, 2.6]}, "bader_charge_e": -0.61, "largest_move_of_a_film_atom_Å": 0.07, "it_and_its_neighbours_Å": "Pt 0.00 0.00 -2.04; Cu 0.00 1.50 0.06; Cu 1.30 -0.75 0.06; Cu -1.30 -0.75 0.06; Cu 1.29 2.24 -2.05; Cu 1.30 -2.24 -2.05; Cu -1.29 2.24 -2.05; Cu -1.30 -2.24 -2.05; Cu 2.59 0.00 -2.05; Cu -2.59 0.00 -2.05; Cu 0.00 -1.49 -4.17; Cu 1.29 0.74 -4.17; Cu -1.29 0.74 -4.17"}}, {"site_under_the_outermost_atoms_Å": 4.1, "the_guest_lies": "in the site", "formation_energy_eV": {"rev-vdW-DF2": -0.58, "RPBE": -0.64, "BEEF-vdW": -0.6, "r²SCAN+rVV10": -0.66, "range": "0.08 eV, 13% of their mean size", "signs": "agree"}, "in_rev-vdW-DF2": {"move_off_the_site_Å": 0.03, "height_over_the_clean_face's_outermost_atoms_Å": -4.12, "nearest_neighbours_Å": {"Cu": [2.58, 2.58, 2.58, 2.59, 2.59, 2.59, 2.6, 2.6, 2.6, 2.6, 2.6, 2.6]}, "bader_charge_e": -0.64, "largest_move_of_a_film_atom_Å": 0.07, "it_and_its_neighbours_Å": "Pt 0.00 0.00 -4.12; Cu 1.29 2.24 -4.13; Cu -1.29 2.24 -4.13; Cu 2.58 0.00 -4.13; Cu 1.29 -2.24 -4.13; Cu -2.59 0.00 -4.13; Cu -1.29 -2.24 -4.13; Cu 0.00 1.49 -1.99; Cu 1.29 -0.75 -1.99; Cu -1.29 -0.75 -1.99; Cu 1.29 0.75 -6.25; Cu -1.29 0.74 -6.25; Cu 0.00 -1.49 -6.25"}}], "run_times": ["rev-vdW-DF2 single points on a crystal at several volumes in VASP, 2 runs (1 atoms): 353 to 406 s each on 16 vCPUs (AMD EPYC, Intel Xeon).", "RPBE single points on a crystal at several volumes in VASP, 2 runs (1 atoms): 21 to 24 s each on 16 vCPUs (AMD EPYC).", "BEEF-vdW single points on a crystal at several volumes in VASP, 2 runs (1 atoms): 333 to 467 s each on 16 vCPUs (AMD EPYC).", "r²SCAN+rVV10 single points on a crystal at several volumes in VASP, 2 runs (1 atoms): 81 to 132 s each on 16 vCPUs (AMD EPYC).", "a search with the learned potential PET-MAD, 4 runs (54 atoms): 42 to 69 s each on 16 vCPUs (AMD EPYC, Intel Xeon).", "rev-vdW-DF2 relaxation of a slab in VASP, with the learned potential PET-MAD choosing the steps, 5 runs (54 atoms): 456 to 894 s each on 16 vCPUs (AMD EPYC, Intel Xeon).", "rev-vdW-DF2 single point on a slab in VASP, with Bader's charges by critic2, 4 runs (54 atoms): 702 to 1,328 s each on 16 vCPUs (AMD EPYC, Intel Xeon).", "RPBE, BEEF-vdW and r²SCAN+rVV10 single points on a slab in VASP, 4 runs (54 atoms): 4,486 to 10,632 s each on 16 vCPUs (AMD EPYC, Intel Xeon).", "rev-vdW-DF2 test for spin in VASP, 4 runs (54 atoms): 649 to 1,850 s each on 16 vCPUs (AMD EPYC, Intel Xeon)."]}